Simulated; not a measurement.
{"formula": "TlP2", "space_group": "P2_1/c", "property": "spin–orbit splittings at the band edges", "method": {"name": "r²SCAN with spin–orbit coupling", "program": "dft", "known_error": "In our tests on 11 semiconductors with no atom heavier than tellurium, r²SCAN's split-off energies were typically 5% under the measured ones (in Carrier and Wei, arXiv:cond-mat/0403409), while its gaps are usually too narrow, and its spin splittings have had only one test against measurement (Sakano et al., arXiv:1205.3005)."}, "notes": ["The bands, and so the gap, were made self-consistent with spin–orbit coupling, with no atom moved.", "The crystal has an inversion, which with time reversal keeps every level twofold, so no band's spins are split.", "Coordinates of k are in the reciprocal axes of the conventional cell."], "caution": "The crystal's structure or ground state is in some doubt; see the notes after the results.", "values": {"r²SCAN_gap_without_the_coupling_eV": 0.28, "r²SCAN_gap_with_the_coupling_eV": 0.27, "valence_top_at": "zone-boundary point k = (0.5, 0, 0)", "conduction_bottom_at": "near k = (0.38, 0, 0)", "valence_spin_splitting_meV": 0, "valence_spin_splitting_coefficient_α_eV_Å": 0, "conduction_spin_splitting_meV": 0, "conduction_spin_splitting_coefficient_α_eV_Å": 0}, "structure": {"cell": {"a": 8.319, "b": 5.13, "c": 7.547, "beta": 109.22}, "sites": [["Tl", "4e", 0.1401, 0.0592, 0.3392], ["P", "4e", 0.3369, 0.7269, 0.1713], ["P", "4e", 0.4355, 0.0973, 0.8635]], "relaxed_in": "r²SCAN+rVV10", "starting_structure": "a guess, made by putting other elements into another crystal's structure, and relaxing or resizing it with learned potentials"}, "ground_state": {"method": "r²SCAN+rVV10", "program": "dft", "energy_above_hull_meV_per_atom": 7, "magnetic_order": "none"}, "notes_on_the_results": {"notes": ["Without the coupling, neither edge is a threefold level that lies clear of the other bands, so no split-off energy is given.", "The remaining notes are on the crystal's structure and ground state.", "The crystal's strongest bonds, judged by their lengths, formed layers before its relaxation, and now form a three-dimensional network.", "The crystal lies 7 meV per atom above another structure of this formula, one built by analogy with a form of AgP₂, in space group P2_1/c too, with much the same sites.", "In r²SCAN+rVV10, a gap as narrow as this crystal's is often half the real one, or less."]}, "run_times": {"this_property": ["r²SCAN single point, 2 runs (12 atoms): 14 s (36 k-points) and 18 s (140 k-points) on 4 vCPUs (Intel Xeon).", "r²SCAN single point with band energies, 2 runs (12 atoms, 72 k-points): 8 s (bands at 45 k-points) and 14 s (bands at 146 k-points) on 16 vCPUs (Intel Xeon).", "r²SCAN single point with band energies, 3 runs (12 atoms, 72 k-points): from 14 s to 25 s (both of those: bands at 10 k-points) on 4 vCPUs (Intel Xeon), summing to 56 s.", "r²SCAN+SOC single point with band energies (12 atoms, 48 k-points, with a search for the band edges over many further k-points): 15 s on 16 vCPUs (Intel Xeon).", "Together these used 16 vCPU-minutes."]}}